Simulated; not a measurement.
{"fragment": "WF6", "formula": "WF6", "covered_by": "I*, 6 in the cell, or 4.8 a nm²", "face": "tetragonal WSi₂(112)", "about": "Part of a network of reactions for the thermal atomic layer deposition of WSi2 on itself. The slab was cut from the crystal at rev-vdW-DF2's lattice (a = 3.226, c = 7.858 Å), and is 8.4 Å thick, with its lowest 57% of atoms held and Si outermost. In rev-vdW-DF2 it had the lowest surface energy of 19 endings of 9 low-index faces that aren't polar, each in its smallest cell, at chemical potentials midway between those of the film's equilibria with its two neighbouring solids. In rev-vdW-DF2's tests of this slab with Cl, CO and an adatom, a finer k-mesh than the energies' moved an energy of adsorption by up to 0.005 eV (0.3%), a wider cell (where the site was the same) by 0.04 eV (2.4%), and more held layers by 0.09 eV (5.5%), where the percentages are of those energies' mean size. Its outer atoms shift off their symmetric places, in patterns that lie within 0.02 eV a cell of one another. The film is taken to be this form of the crystal, though it may grow in another, or be amorphous.", "method": "Plane-wave PAW DFT in our DFT code. rev-vdW-DF2 made the structures and vibrations, from starts that learned potentials proposed, and r²SCAN+rVV10, optB88-vdW and RPBE are single points on those structures. optB88-vdW is close kin to rev-vdW-DF2, so their agreement shows little. RPBE has no dispersion, so it binds large fragments too weakly, to the slab and to each other. A star marks what is adsorbed. Energies are electronic, with no zero-point energy unless they say so. PET-MAD ran with D3 dispersion. The slab is W24Si60, with its lowest 48 atoms held, in a cell of 1.24 nm² by 30 Å, with a dipole correction. Its k-mesh is 2×2 shifted for structures and 3×3 for energies, which are extrapolated from a Gaussian smearing of 0.2 eV. Each energy had a search for lower electronic states. rev-vdW-DF2's also tested for a magnet, and the other methods have spin only where it found one. In a bond or a structure the slab's atoms are marked (s) and the layer's (l), and z is from the slab's highest atom under the layer alone. Atoms count as bonded within 1.22 times the sum of their covalent radii plus 0.1 Å, and hollows of different stacking aren't told apart. Wavenumbers are with the slab held still, so by the reduced mass the stretch of a bond to one of its atoms is too low, by up to about half where that atom is much the lighter. The layer is held still too, so the stretch of a heavy atom's bond to one of its light atoms can be several times too low. The layer's copies are spectators, and whatever the equation names is added to them. Every structure has that same count, which stay whole on the slab but are arranged anew, and its energy is taken against the layer alone, as its own search arranged it, which needn't be the lowest way. What is added can squeeze the spectators into the rest of a small cell, which can cost more than on a wide face at this coverage. Only a metal atom that is added, bare or in a complex, may bond to spectators, and not if one of its ligands is their like. Any other bond to one counts as another species, and so as another step. Whether such a layer would form, or last at a process's temperature, isn't tested here.", "the_layer_alone_in_rev-vdW-DF2": {"copies_by_their_bonds": {"I to 1 Si": 6}}, "known_errors": ["Against 9 binding energies of H, O and small molecules on Ru, Rh and Ir, derived from measurements, the mean absolute error was 0.33 eV (29% of the mean size) in rev-vdW-DF2, 0.49 (43%) in r²SCAN+rVV10, 0.33 (29%) in optB88-vdW and 0.29 (25%) in RPBE. In rev-vdW-DF2, all of them were too strong. RPBE's error is mostly that of NH₃ and two alkanes, which it binds too weakly or not at all. In rev-vdW-DF2, 7 differences between them of over 0.2 eV (0.61 on average) were 25% off, and 100% had the right sign. So rev-vdW-DF2 missed our pass mark (0.2 eV and 25%, with differences under 50% off and 85% right in sign). Trends between faces are barely tested. No measured case had a halogen, a precursor or a large ligand, or was on Mo or a compound.", "In all 26 whole reactions that were checked against tabulated enthalpies (of metal halides, carbonyls and RuO₄), all four methods put the way from the gaseous precursor to the film too far uphill, by a mean 1.6 to 1.9 eV a molecule (47% to 57% of the mean size). Their spread doesn't show this error, and how it's shared among the steps is unknown.", "That check is of clean faces. Among spectators only two values were checked, water's binding among O on Ru and CO's barrier to burning among O on Rh (with 0.44 of a layer, against the measured 0.5), and the mean absolute error was 0.18 eV (20% of the mean size) in rev-vdW-DF2, 0.33 (37%) in r²SCAN+rVV10, 0.18 (21%) in optB88-vdW and 0.27 (30%) in RPBE. These are too few for a pass.", "A lower arrangement may exist. A fragment that is no step's reactant has seldom had such a start.", "Of 161 random states and tops on covered faces, a search twice as long from another seed found one lower by over 0.1 eV for 29 (18%), by 1.12 eV at most, and only a higher one for 25. It found one for 1 of the 2 that had none.", "In 14 random cases with no spin in the narrower cells, VASP's r²SCAN+rVV10 gave the saddles' heights over their two ends within 0.008 eV of this program's on average (1.0% of their mean size), and 0.04 eV at worst."], "search": "The learned potential PET-MAD relaxed 56 starts, and then 32 changes to the lowest. The starts brought the free molecule down onto the layer or into a hole in it, or took its poses from the clean face, so a lower form may lie behind a barrier. Another learned potential relaxed the lowest again. DFT relaxed 5 of the proposed structures.", "reaction": "WF6(g) → WF6*", "its_energy_eV": {"covered": {"rev-vdW-DF2": -0.23, "r²SCAN+rVV10": -0.28, "optB88-vdW": -0.34, "RPBE": 0.13, "range": "0.47 eV, 192% of their mean size (0.11 eV without RPBE)", "signs": "differ, but only by RPBE's"}, "clean": {"rev-vdW-DF2": -0.97, "r²SCAN+rVV10": -1.44, "optB88-vdW": -1.13, "RPBE": -0.26}}, "rise_from_the_clean_face_eV": {"rev-vdW-DF2": 0.75, "r²SCAN+rVV10": 1.16, "optB88-vdW": 0.79, "RPBE": 0.4, "range": "0.76 eV, 98% of their mean size (0.41 eV without RPBE)", "signs": "agree"}, "in_rev-vdW-DF2": {"bonded": "it lies clear of the slab", "bonded_on_the_clean_face": "F to 1 Si (×2)", "bonds_to_the_slab_Å": "none, and the nearest contact is 4.64 Å", "own_bonds_Å": {"W1–F2": 1.86, "W1–F3": 1.86, "W1–F4": 1.85, "W1–F5": 1.86, "W1–F6": 1.86, "W1–F7": 1.86}, "bader_charge_e": -0.16, "bader_charges_e": {"W1": 3.31, "F2": -0.58, "F3": -0.58, "F4": -0.59, "F5": -0.58, "F6": -0.58, "F7": -0.57}, "work_function_eV": {"the_layer_alone": 5.3, "with_it": 5.64}, "wavenumbers_cm-1": "15 17 22 22 46 47 137 137 143 237 237 241 288 289 289 628 629 666 667 670 694", "to_the_nearest_spectators_Å": ["F4–I(l) 3.57", "F4–I(l) 3.57", "F3–I(l) 3.58"], "structure_Å": "W1 0.00 0.00 5.78; F2 -1.86 -0.06 5.77; F3 0.06 -1.86 5.77; F4 0.00 0.00 3.92; F5 -0.06 1.86 5.77; F6 1.86 0.06 5.77; F7 0.00 0.00 7.63; I(l) 3.27 -0.03 2.48; I(l) -0.04 3.26 2.48; I(l) 0.00 -3.29 2.48"}, "notes": ["WF6* is bound differently on the clean face (F to 1 Si (×2)), so the two faces' values are of unlike states."], "run_times": ["a search for a fragment's layers with the learned potential PET-MAD (102 atoms): 2,948 s on 16 vCPUs (AMD EPYC).", "anneals by molecular dynamics, and relaxations with a learned potential, and not DFT (90 atoms): 122 s on one shared H100.", "relaxations with a learned potential, and not DFT, 2 runs (90 to 97 atoms): 1 to 2 s each on one shared H100.", "rev-vdW-DF2 relaxation of a slab in our DFT code, 8 runs (90 to 97 atoms): 98 to 878 s each on 16 vCPUs (AMD EPYC, Intel Xeon).", "rev-vdW-DF2 single point on a slab in our DFT code, with a search for lower electronic states, 4 runs (90 to 97 atoms): 22 to 812 s each on 16 vCPUs (AMD EPYC, Intel Xeon).", "a search for a fragment's poses with the learned potential PET-MAD (91 atoms): 800 s on 16 vCPUs (AMD EPYC).", "a search for a fragment's poses among spectators with the learned potential PET-MAD (97 atoms): 309 s on 16 vCPUs (Intel Xeon).", "r²SCAN+rVV10 single point on a slab in our DFT code, with a search for lower electronic states, 2 runs (90 to 97 atoms): 190 to 219 s each on 16 vCPUs (AMD EPYC).", "optB88-vdW single point on a slab in our DFT code, with a search for lower electronic states, 2 runs (90 to 97 atoms): 42 to 113 s each on 16 vCPUs (AMD EPYC, Intel Xeon).", "RPBE single point on a slab in our DFT code, with a search for lower electronic states, 2 runs (90 to 97 atoms): 46 to 91 s each on 16 vCPUs (AMD EPYC, Intel Xeon).", "rev-vdW-DF2 force constants of an adsorbate by finite differences in our DFT code, 2 runs (97 atoms): 258 to 996 s each on 16 vCPUs (AMD EPYC, Intel Xeon)."]}